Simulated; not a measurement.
{"formula": "Ba2Mg12In7", "space_group": "P-3", "property": "orbital make-up of the electronic states", "method": {"name": "r²SCAN, with Löwdin's projections of the states", "program": "our DFT code", "known_error": "In our tests on 61 crystals, our DFT code and VASP agreed within 0.05 eV on a centre and 1 point on a share nine times in ten, but another choice of orbitals often changes a share by 10 to 60% of itself, and typically moves a centre by 0.1 eV, or by 0.3 for an early metal's d and 0.7 for a metal's p."}, "notes": ["Our DFT code projects the states on free atoms' orbitals, made orthogonal by Löwdin's method, and our own script averages over energy, so counts and shares are approximate.", "A shell's centre is the mean energy of the middle 80% of its filled states, over all its element's atoms, and its marks are the means around their 10% and 90% points. Its count includes its share of the bonds, so a formally empty shell has one too.", "Energies are from the Fermi level, and states are counted down to −17 eV. A shell may have gaps between its marks, so its centre is a mean and needn't be a level. Weight in a distant band can pull a mark far out, and the centre too.", "Densities of states are of both spins, and are converged to about 5%, except beside narrow peaks and in dips. Those at the Fermi level are averaged over about 0.1 eV, so beside a steep edge they take in its tail.", "The rest of the states lies in shells that aren't named, such as most elements' outer s, or in no orbital, as between the atoms. Most metals' empty p shells aren't projected on, so their neighbours' counts and shares take in part of that weight.", "The empty d shell of Ba is projected on for the shares, and not for the counts.", "The d shell of Ba is wide enough to take in part of the neighbours' states, so its weight at the Fermi level can be too high.", "These states are calculated without spin–orbit coupling, which would split Ba 5p and In 5p."], "structure": {"cell": {"a": 11.744, "c": 4.695}, "sites": [["Ba", "2d", "1/3", "2/3", 0.2463], ["Mg", "6g", 0.0476, 0.4285, 0.7489], ["Mg", "6g", 0.1194, 0.2665, 0.2527], ["In", "1a", 0, 0, 0], ["In", "6g", 0.1188, 0.709, 0.7488]], "relaxed_in": "r²SCAN", "starting_structure": "a calculated one from the Alexandria database"}, "values": {"filled_shells": {"Ba 5p": {"electrons_per_atom": 6.0, "centre_eV": -13.87, "lower_mark_eV": -14.0, "upper_mark_eV": -13.8}, "In 5s": {"electrons_per_atom": 1.7, "centre_eV": -5.6, "lower_mark_eV": -7.1, "upper_mark_eV": -2.3}, "In 5p": {"electrons_per_atom": 3.6, "centre_eV": -1.8, "lower_mark_eV": -4.0, "upper_mark_eV": -0.3}}, "states_at_the_fermi_level_per_eV_per_atom": 0.46, "mean_states_per_eV_per_atom_in_ranges_from_the_fermi_level": {"−1.5 to 0 eV": 0.48, "−0.3 to 0 eV": 0.49, "0 to 0.3 eV": 0.42, "0 to 1.5 eV": 0.32}, "shares_at_the_fermi_level_percent": {"In 5p": 69, "Ba 5d": 11, "In 5s": 3, "the rest": 17}, "states_at_the_fermi_level_per_eV_per_atom_of_its_element": {"Ba 5d": 0.55, "In 5s": 0.039, "In 5p": 0.94}}, "ground_state": {"method": "r²SCAN", "program": "our DFT code", "energy_above_hull_meV_per_atom": 35, "magnetic_order": "none"}, "notes_on_the_results": {"notes": ["Within 1.5 eV of the Fermi level the density of states, per eV and atom and averaged over about 0.1 eV, is highest (0.55) at −1.10 eV. Within 1.5 eV of the Fermi level it is lowest (0.21) at +0.75 eV."]}, "run_times": {"this_property": ["Our DFT code, r²SCAN single point with density of states, 2 runs (21 atoms, 128 k-points, 686-point k-mesh for the density of states): 73 to 78 s each on 16 vCPUs (AMD EPYC).", "Of these, the runs added for the analysis of the shells (methods run: r²SCAN) used 19 vCPU-minutes.", "Of these, the runs added for the analysis of the Fermi level (methods run: r²SCAN) used 21 vCPU-minutes.", "A calculation may also rest on runs that weren't added for it."]}}